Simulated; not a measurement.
{"formula": "LiAg(NO3)2", "space_group": "C2/c", "property": "relaxed structure and formation energy", "method": {"name": "r²SCAN", "program": "dft", "known_error": "On oxides and halides in our tests, it missed measured formation enthalpies by 0.07 eV per atom and volumes by 1% on average. Its competing phases and elements may have used any of our builds. Put on one zero, their energies agreed within 0.13 meV per atom in nine of ten, but about one magnetic run in fifty ended in another state."}, "notes": ["A learned potential took the relaxation's first steps, and DFT finished it. No distortion of lower symmetry was looked for, except any that an order of spins or orbitals brings, so the crystal may be unstable against one.", "The hull is built from a list of measured and predicted phases of these elements, in the same method. Most of those were relaxed by a learned potential and then loosely by DFT, which in a few left the potential's cell as it was.", "In our tests the cohesive energies of 22 transition metals missed by 0.4 eV per atom on average, and a compound carries its elements' errors in proportion.", "A label such as O1 counts that element's sites, in the structure's order.", "The formation energy is relative to bcc Li, fcc Ag, N₂ molecules and O₂ molecules.", "Our list of phases has no other structure of this formula, so none was compared.", "r²SCAN puts Cu's and Ag's filled d levels too high, so such a compound's gap is typically 0.8 to 1.5 eV too narrow, and can close."], "values": {"formation_energy_eV_per_atom": -0.629, "energy_above_hull_meV_per_atom": 35, "cohesive_energy_eV_per_atom": 3.74, "band_gap_eV": 2.19, "gap_is_direct": true, "least_direct_gap_eV": 2.19, "density_g_per_cm3": 3.41, "volume_Å3_per_atom": 11.62, "magnetic_order": "none", "dimensions_of_bonding": 3, "is_polar": false, "nearest_neighbours_Å": {"N–O": 1.24, "Li–O": 2.17, "Ag–O": 2.41}, "neighbours": {"Li": "6 O (2 at 2.17, 2 at 2.25 and 2 at 2.33 Å)", "Ag": "6 O (4 at 2.41 and 2 at 2.48 Å)", "N": "3 O (1 at 1.24 and 2 at 1.26 Å)", "O1": "1 N at 1.26 Å and 2 Li at 2.17 and 2.25 Å", "O2": "1 N at 1.24 Å and 2 Ag at 2.41 and 2.48 Å", "O3": "1 N at 1.26 Å, 1 Li at 2.33 Å and 1 Ag at 2.41 Å"}, "shortest_distances_of_other_pairs_Å": {"Li–Li": 3.53, "Li–Ag": 3.95}, "lowest_mixture_of_other_formulas": [{"formula": "AgNO3", "space_group": "Pbca", "share_of_atoms": 0.5, "formation_energy_eV_per_atom": -0.3, "structure_is_from": "the Materials Project"}, {"formula": "LiNO3", "space_group": "R-3c", "share_of_atoms": 0.5, "formation_energy_eV_per_atom": -1.028, "structure_is_from": "the Materials Project"}], "energy_above_that_mixture_meV_per_atom": 35}, "structure": {"cell": {"a": 8.199, "b": 9.785, "c": 5.987, "beta": 104.67}, "sites": [["Li", "4e", 0, 0.096, 0.25], ["Ag", "4e", 0, 0.6399, 0.25], ["N", "8f", 0.2505, 0.1365, 0.7414], ["O", "8f", 0.1193, 0.0827, 0.6172], ["O", "8f", 0.1396, 0.4367, 0.1327], ["O", "8f", 0.2309, 0.2359, 0.2567]], "relaxed_in": "r²SCAN", "before_relaxation": {"source": "a calculated one from the Alexandria database", "space_group": "C2/c", "cell": {"a": 8.309, "b": 10.103, "c": 6.189, "beta": 105.82}, "sites": [["Li", "4e", 0, 0.0896, 0.25], ["Ag", "4e", 0, 0.6304, 0.25], ["N", "8f", 0.2466, 0.1392, 0.7382], ["O", "8f", 0.1169, 0.0834, 0.6131], ["O", "8f", 0.1404, 0.431, 0.1348], ["O", "8f", 0.2385, 0.2357, 0.2606]]}}, "notes_on_the_results": {"notes": ["Through its 6 O, Li shares edges with 2 Li, and corners with 2 Ag and 6 N. Through its 6 O, Ag shares edges with 2 Ag, and corners with 2 Li and 6 N. Through its 3 O, N shares corners with 3 Li and 3 Ag.", "No moments survive from a start with parallel spins.", "The band gap is direct, at the zone-boundary point k = (0, 1, 0). Here k is in the reciprocal axes of the conventional cell."]}, "run_times": {"relaxation_and_ground_state": ["The learned potential PET-MAD, first guess at the structure, which DFT may not use (20 atoms): 18 s on 4 vCPUs (AMD EPYC).", "r²SCAN single point (20 atoms, 40 k-points, spin-polarised): 16 s on 4 vCPUs (Intel Xeon).", "r²SCAN single point (20 atoms, 200 k-points): 13 s on 16 vCPUs (Intel Xeon).", "r²SCAN relaxation (20 atoms, 40 k-points, 8 steps): 20 s on 16 vCPUs (Intel Xeon).", "r²SCAN single point with band energies (20 atoms, 40 k-points, bands at 107 k-points): 7 s on 16 vCPUs (Intel Xeon).", "r²SCAN single point with band energies, 2 runs (20 atoms, 40 k-points): 16 s (bands at 22 k-points) and 21 s (bands at 28 k-points) on 4 vCPUs (Intel Xeon).", "Together these used 15 vCPU-minutes."]}}